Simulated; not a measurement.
{"material": "amorphous SiO₂/largely crystalline HfO₂ with an oxide layer of 75% Zr and 25% Lu", "family": "dipole layers between amorphous silica and largely crystalline hafnia", "design": {"dopant": "Zr", "codopant": "Lu", "share": 25}, "added_cations_1e14_per_cm2": {"Lu": 1.81, "Zr": 5.44}, "method": "Learned potentials made this structure. NEP89 quenched the two films, and PET-MAD relaxed them, and then, with every mass set to 25 u, melted the middle of the stack at 5000 K, held it at 3200 K for 4.5 ps, cooled it to 1400 K in 9 ps and then to 100 K, and relaxed it. r²SCAN at 500 eV (PAW, Γ point, dipole correction) then relaxed it for up to 12 steps, towards 0.12 eV/Å. Atoms tagged 0 stayed where the potentials put them, and those tagged 2 moved as one body. The undoped stacks' and crystalline oxides' values were calculated beforehand in the DFT code, with the same PAW files. A threshold shift is the vacuum step of a blank, which is the same stack with a layer of HfO₂, less this stack's.", "check_against_measurements": "This method missed its check: for six elements, differences between mean shifts were 0.32 V off, where 0.25 was allowed and predicting no change gives 0.44. That supports a large change's direction, and not its size. The other quantities are unchecked. No measured shift was compared for Lu. No measured shift was compared for Zr.", "limits": "There is no silicon channel, gate metal or fixed charge, and the layer was put at the interface by hand. The potentials have no explicit long-range electrostatics. PET-MAD's energies favour large dipoles more than r²SCAN's do, so it probably exaggerates differences between layers. The slab's free faces can set its gap. The melt's height is fixed by an assumed volume for each oxide, which the added thickness mostly repeats.", "note": "This is one small glass. Its step scatters from glass to glass by 0.6 to 1.2 V, depending on the layer, so only the mean of many is a prediction. A state's shares are as the DFT code divides it among the atoms, and another division would give other shares.", "zero_of_the_shifts": "The blank only adds HfO₂ to HfO₂, which should shift nothing, yet its vacuum step lies 0.26 ± 0.05 V from that of the stack with no layer, for an unknown cause. So the zero of these shifts is unsure by about that much, and those from the blank were mostly more negative than the measured ones. This layer's mean shift is negative from the blank and positive from the stack with no layer, so the calculation doesn't show which way it moves a threshold.", "threshold_shift_of_all_cells_V": {"mean": -0.093, "standard_error": 0.061, "cells": 127, "mean_from_the_stack_with_no_layer": 0.165}, "r2SCAN": {"vacuum_step_hafnia_less_silica_eV": -0.301, "slab_gap_eV": 3.565, "highest_filled_state_shares": {"Si": 0.0, "O": 0.95, "Hf": 0.05, "Zr": 0.0, "Lu": 0.0}, "lowest_empty_state_shares": {"Si": 0.0, "O": 0.45, "Hf": 0.53, "Zr": 0.02, "Lu": 0.0}, "threshold_shift_V": -0.859, "largest_force_left_eV_per_angstrom": 0.048, "dopants": {"Lu": {"effective_coordination_number": 5.68, "oxygen_bond_angstrom": 2.246, "share_of_its_oxygens_on_Si": 0.42, "share_of_its_oxygens_on_Hf": 0.58}, "Zr": {"effective_coordination_number": 5.01, "oxygen_bond_angstrom": 2.074, "share_of_its_oxygens_on_Si": 0.44, "share_of_its_oxygens_on_Hf": 0.52}}, "Si_O_Si_bridges": 38, "oxygens_on_one_Si": 19, "O_O_bonds": 0}, "structure_from_the_learned_potentials": {"cell_angstrom": [10.5, 10.5, 29.0], "elements": "Si Si O O Si O Si O Si Si O O O O O O Si O O Si O O Si O O O O O Si O O O O Si O O Si Si O O Si O Si Si O O Si Si O O O O O O Si O O O O O O O Si O O Si O Si Si O O Si O O O O O O Hf O Hf O O O Hf O O O O O O O Hf O O Hf O O O Hf O Hf Hf Hf Hf O Hf O Hf Hf O Hf O O O O O Hf O O Hf Hf O O Hf Hf O O O O O O O O O Hf Hf O O O Hf O Hf Hf O O O O Zr Zr O O Lu O O Zr O O O O O O Lu Zr Zr Zr O", "tags": "01010000111000011101111001001111111001100001110001010110001110011110111022211112211121111122122211112122122121122121211221212111121112221121111211111111111111111111111", "positions_angstrom": [[4.026, 0.804, 6.049], [6.984, 4.426, 10.962], [7.85, 9.579, 5.203], [7.073, 7.255, 9.824], [6.425, 9.243, 5.96], [7.815, 1.216, 8.417], [9.622, 6.257, 5.878], [5.628, 2.714, 8.696], [3.098, 6.353, 9.543], [6.957, 1.216, 15.233], [10.271, 5.74, 15.256], [0.784, 2.546, 5.358], [5.471, 4.987, 5.409], [0.204, 5.222, 5.178], [9.85, 6.064, 7.497], [1.756, 6.278, 8.66], [6.842, 1.925, 9.531], [1.926, 9.693, 9.239], [6.724, 6.075, 7.47], [6.063, 6.52, 8.858], [10.44, 4.77, 9.812], [3.571, 4.77, 9.94], [9.874, 4.65, 11.357], [9.876, 7.841, 5.531], [8.093, 5.905, 5.369], [6.406, 1.018, 10.776], [2.8, 4.302, 5.297], [1.184, 4.244, 7.371], [6.88, 7.825, 11.359], [7.611, 3.131, 10.254], [3.997, 0.263, 10.665], [2.085, 1.771, 9.49], [5.806, 4.222, 12.031], [4.71, 4.044, 8.983], [6.024, 4.997, 9.612], [3.598, 0.368, 7.582], [8.024, 10.09, 8.326], [4.368, 3.887, 12.872], [4.498, 6.926, 8.829], [4.524, 2.376, 5.893], [1.084, 0.961, 5.661], [5.212, 10.276, 5.576], [9.383, 9.387, 5.773], [9.359, 9.313, 11.041], [3.527, 1.46, 17.523], [4.972, 4.059, 14.39], [1.238, 4.073, 5.759], [2.177, 0.593, 8.371], [4.113, 4.438, 7.55], [5.94, 9.055, 11.053], [6.049, 7.687, 5.562], [3.839, 2.519, 12.22], [2.629, 0.649, 5.18], [8.401, 9.556, 9.773], [9.12, 4.544, 14.937], [6.734, 9.429, 7.563], [9.28, 9.691, 7.378], [1.032, 0.646, 7.249], [8.313, 5.274, 11.239], [9.866, 3.11, 11.789], [2.714, 7.485, 10.651], [10.432, 10.447, 5.08], [4.257, 4.004, 5.992], [9.589, 0.127, 11.878], [5.381, 1.572, 15.421], [1.763, 8.822, 10.603], [0.168, 8.431, 10.673], [0.467, 5.274, 8.391], [5.337, 10.477, 11.472], [8.42, 8.231, 11.93], [1.999, 9.756, 11.931], [6.55, 6.152, 5.876], [5.562, 9.945, 23.108], [8.028, 8.526, 21.766], [3.013, 10.069, 23.222], [4.664, 6.79, 18.644], [0.827, 0.489, 17.241], [0.189, 1.161, 21.211], [4.73, 1.446, 19.316], [0.036, 10.096, 23.265], [9.864, 1.522, 22.912], [2.327, 6.08, 15.541], [0.234, 8.41, 21.21], [5.901, 2.664, 18.224], [9.631, 4.859, 22.779], [4.568, 8.962, 16.965], [2.23, 7.953, 17.306], [1.236, 2.835, 19.634], [9.245, 10.096, 18.954], [2.827, 10.088, 15.292], [3.124, 6.726, 23.149], [8.052, 4.674, 21.595], [7.777, 3.206, 17.72], [0.628, 3.185, 23.058], [8.497, 6.552, 23.24], [6.784, 10.13, 21.539], [1.487, 4.821, 17.778], [3.956, 10.041, 19.175], [5.46, 5.259, 21.061], [2.513, 1.307, 11.413], [5.592, 1.47, 21.303], [5.484, 8.73, 18.874], [4.267, 8.408, 22.66], [1.957, 3.181, 21.533], [0.814, 6.501, 17.043], [2.78, 8.435, 21.246], [1.669, 10.132, 21.615], [2.425, 3.213, 15.07], [4.319, 1.222, 22.913], [0.141, 1.07, 18.994], [0.652, 6.686, 19.386], [9.689, 8.201, 22.817], [0.437, 6.612, 23.121], [5.568, 8.334, 20.972], [2.858, 4.973, 21.305], [6.917, 4.92, 18.53], [5.845, 1.912, 23.92], [4.009, 2.919, 16.148], [3.106, 4.916, 12.846], [8.715, 3.132, 23.621], [6.993, 6.5, 21.722], [4.016, 6.86, 16.59], [8.103, 1.042, 22.191], [1.497, 10.137, 19.531], [4.387, 5.109, 22.814], [4.976, 4.722, 19.032], [8.061, 6.998, 19.737], [9.315, 2.775, 18.86], [9.399, 5.312, 17.773], [3.543, 3.186, 22.983], [4.188, 4.667, 17.129], [0.334, 4.877, 21.178], [0.563, 8.149, 13.901], [5.616, 6.938, 23.096], [2.797, 1.317, 21.391], [1.751, 6.636, 21.551], [9.627, 8.167, 19.425], [6.42, 10.451, 19.576], [6.075, 4.465, 23.6], [3.976, 3.204, 19.865], [2.578, 10.019, 17.604], [4.616, 7.626, 14.703], [0.147, 4.494, 19.139], [6.904, 2.979, 22.681], [5.072, 10.408, 13.06], [6.878, 10.064, 15.224], [9.744, 7.885, 17.423], [7.956, 4.196, 15.991], [9.629, 1.698, 13.242], [7.732, 6.557, 17.465], [8.235, 5.334, 13.829], [1.252, 1.379, 13.05], [6.161, 5.906, 14.282], [0.137, 5.547, 12.492], [7.867, 1.444, 16.598], [9.401, 7.161, 13.682], [9.983, 0.128, 14.728], [10.148, 3.393, 14.488], [8.353, 7.723, 15.214], [6.072, 6.355, 16.339], [7.181, 8.501, 17.754], [6.295, 6.837, 12.416], [8.678, 9.646, 16.489], [1.601, 4.765, 14.197], [4.844, 9.586, 14.91], [1.244, 10.027, 14.026], [7.73, 1.829, 13.956]]}, "structure_after_r2SCAN": {"cell_angstrom": [10.5, 10.5, 29.0], "elements": "Si Si O O Si O Si O Si Si O O O O O O Si O O Si O O Si O O O O O Si O O O O Si O O Si Si O O Si O Si Si O O Si Si O O O O O O Si O O O O O O O Si O O Si O Si Si O O Si O O O O O O Hf O Hf O O O Hf O O O O O O O Hf O O Hf O O O Hf O Hf Hf Hf Hf O Hf O Hf Hf O Hf O O O O O Hf O O Hf Hf O O Hf Hf O O O O O O O O O Hf Hf O O O Hf O Hf Hf O O O O Zr Zr O O Lu O O Zr O O O O O O Lu Zr Zr Zr O", "tags": "01010000111000011101111001001111111001100001110001010110001110011110111022211112211121111122122211112122122121122121211221212111121112221121111211111111111111111111111", "positions_angstrom": [[4.026, 0.804, 6.049], [7.072, 4.458, 10.893], [7.85, 9.579, 5.203], [7.114, 7.29, 9.757], [6.425, 9.243, 5.96], [7.815, 1.216, 8.417], [9.622, 6.257, 5.878], [5.628, 2.714, 8.696], [3.105, 6.35, 9.537], [7.1, 1.241, 15.118], [10.464, 5.779, 15.122], [0.784, 2.546, 5.358], [5.471, 4.987, 5.409], [0.204, 5.222, 5.178], [9.85, 6.064, 7.497], [1.761, 6.283, 8.653], [6.874, 1.964, 9.511], [1.929, 9.698, 9.234], [6.724, 6.075, 7.47], [6.067, 6.539, 8.849], [10.483, 4.737, 9.79], [3.58, 4.773, 9.93], [9.935, 4.681, 11.328], [9.876, 7.841, 5.531], [8.093, 5.905, 5.369], [6.467, 1.082, 10.776], [2.8, 4.302, 5.297], [1.184, 4.244, 7.371], [6.946, 7.838, 11.304], [7.69, 3.188, 10.136], [4.073, 0.262, 10.564], [2.108, 1.79, 9.463], [5.935, 4.169, 11.977], [4.724, 4.054, 8.982], [6.035, 5.023, 9.601], [3.598, 0.368, 7.582], [8.024, 10.09, 8.326], [4.51, 3.864, 12.819], [4.5, 6.93, 8.812], [4.524, 2.376, 5.893], [1.084, 0.961, 5.661], [5.212, 10.276, 5.576], [9.383, 9.387, 5.773], [9.408, 9.329, 11.017], [3.691, 1.53, 17.434], [5.143, 4.034, 14.326], [1.238, 4.073, 5.759], [2.177, 0.593, 8.371], [4.113, 4.438, 7.55], [6.033, 9.095, 11.025], [6.049, 7.687, 5.562], [3.946, 2.513, 12.16], [2.629, 0.649, 5.18], [8.443, 9.556, 9.757], [9.305, 4.59, 14.825], [6.734, 9.429, 7.563], [9.28, 9.691, 7.378], [1.032, 0.646, 7.249], [8.391, 5.319, 11.161], [9.9, 3.142, 11.74], [2.744, 7.486, 10.644], [10.432, 10.447, 5.08], [4.257, 4.004, 5.992], [9.674, 0.159, 11.811], [5.528, 1.563, 15.35], [1.806, 8.827, 10.604], [0.215, 8.424, 10.698], [0.467, 5.274, 8.391], [5.399, 10.511, 11.407], [8.469, 8.247, 11.905], [2.09, 9.774, 11.906], [6.55, 6.152, 5.876], [5.88, 10.057, 22.922], [8.346, 8.638, 21.579], [3.331, 10.18, 23.035], [4.9, 6.868, 18.531], [1.006, 0.5, 17.061], [0.497, 1.261, 21.03], [4.939, 1.518, 19.189], [0.354, 10.208, 23.078], [10.182, 1.634, 22.725], [2.529, 6.139, 15.413], [0.55, 8.496, 21.024], [6.066, 2.738, 18.042], [9.949, 4.971, 22.592], [4.789, 9.032, 16.839], [2.473, 8.009, 17.184], [1.478, 2.932, 19.461], [9.482, 10.207, 18.865], [3.015, 10.138, 15.202], [3.442, 6.838, 22.963], [8.37, 4.786, 21.408], [7.961, 3.242, 17.582], [0.946, 3.297, 22.872], [8.815, 6.663, 23.053], [7.102, 10.242, 21.352], [1.685, 4.884, 17.601], [4.188, 10.108, 19.046], [5.787, 5.342, 20.884], [2.609, 1.31, 11.357], [5.91, 1.581, 21.116], [5.722, 8.821, 18.728], [4.585, 8.52, 22.473], [2.275, 3.293, 21.346], [1.019, 6.589, 16.909], [3.098, 8.547, 21.059], [1.987, 10.243, 21.429], [2.607, 3.257, 15.006], [4.637, 1.334, 22.726], [0.386, 1.168, 18.821], [0.887, 6.778, 19.184], [10.007, 8.313, 22.63], [0.755, 6.723, 22.934], [5.878, 8.434, 20.8], [3.176, 5.085, 21.118], [7.163, 4.969, 18.385], [6.163, 2.024, 23.734], [4.198, 2.977, 16.08], [3.287, 4.931, 12.782], [9.033, 3.243, 23.434], [7.311, 6.612, 21.535], [4.218, 6.912, 16.479], [8.421, 1.153, 22.004], [1.751, 10.24, 19.353], [4.705, 5.221, 22.627], [5.223, 4.808, 18.898], [8.324, 7.078, 19.576], [9.543, 2.85, 18.678], [9.637, 5.434, 17.603], [3.861, 3.298, 22.796], [4.381, 4.752, 17.016], [0.656, 4.997, 20.996], [0.749, 8.196, 13.888], [5.934, 7.05, 22.909], [3.115, 1.429, 21.204], [2.069, 6.747, 21.364], [9.885, 8.273, 19.277], [6.657, 10.552, 19.394], [6.393, 4.576, 23.414], [4.212, 3.295, 19.74], [2.796, 10.078, 17.476], [4.809, 7.655, 14.596], [0.366, 4.572, 18.976], [7.222, 3.091, 22.494], [5.112, 10.478, 12.981], [7.069, 10.094, 15.052], [9.989, 8.015, 17.28], [8.14, 4.236, 15.875], [9.743, 1.731, 13.178], [7.956, 6.635, 17.328], [8.411, 5.384, 13.725], [1.363, 1.414, 12.991], [6.322, 5.894, 14.185], [0.263, 5.584, 12.399], [8.03, 1.472, 16.468], [9.595, 7.214, 13.606], [10.093, 0.162, 14.624], [10.322, 3.422, 14.4], [8.548, 7.743, 15.134], [6.288, 6.4, 16.222], [7.408, 8.578, 17.613], [6.334, 6.786, 12.278], [8.888, 9.734, 16.371], [1.782, 4.795, 14.126], [5.023, 9.618, 14.817], [1.398, 10.085, 14.005], [7.841, 1.904, 13.849]]}, "run_times": ["melt and quench of 2 cells with the learned potential PET-MAD, 64 runs (167 atoms): 2,313 to 8,141 s each on 4 vCPUs (AMD EPYC, Intel Xeon).", "r²SCAN relaxation, 128 runs (167 atoms): 123 to 738 s each on 16 vCPUs (AMD EPYC, Intel Xeon).", "HSE06 single point, 4 runs (167 atoms): 659 to 696 s each on 16 vCPUs (AMD EPYC)."]}